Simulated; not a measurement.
{"material": "amorphous Al₆₅Si₃₅ oxynitride with 20% N", "nominal_atomic_percent": {"Al": 25.77, "N": 12.07, "O": 48.29, "Si": 13.87}, "how_its_cells_were_made": "The learned potential PET-MAD-S 1.6 cooled 6 melts of about 101 atoms (starting temperature 3700 to 4300 K) at 82 to 95 K/ps, with its pressure corrected to DFT's, to 45% of their starting temperature, and then to 300 K in a few ps. VASP, in r²SCAN+rVV10 without spin, then relaxed each glass's atoms and volume at 0 K. Springs kept the hot anions from pairing. So fast a quench leaves more disorder than a real glass has, and the composition may really crystallise or unmix.", "cell": "Number 3 of 6. One cell's values scatter about the glass's.", "atoms_in_the_cell": {"Al": 26, "N": 12, "O": 49, "Si": 14}, "structure": {"method": "A learned potential's quench, last relaxed in r²SCAN+rVV10 by our DFT code.", "cubic_cell_side_angstrom": 10.279, "positions_angstrom": {"Al": [[5.72, 9.23, 6.04], [1.32, 5.15, 5.1], [2.84, 3.97, 10.24], [10.09, 4.68, 1.0], [8.34, 8.94, 7.31], [5.28, 8.94, 8.53], [4.67, 0.05, 0.48], [0.69, 2.08, 1.7], [4.99, 5.24, 2.22], [8.08, 1.07, 5.75], [5.22, 8.5, 3.04], [7.74, 4.17, 7.33], [7.78, 9.33, 3.86], [9.75, 0.02, 9.9], [6.0, 6.37, 7.41], [8.14, 2.74, 0.94], [9.54, 7.36, 1.06], [2.51, 1.1, 9.59], [0.87, 7.33, 6.68], [3.32, 6.17, 7.71], [4.51, 7.02, 0.14], [0.54, 0.08, 6.77], [6.88, 5.06, 4.41], [2.9, 8.25, 2.22], [2.68, 9.3, 7.74], [4.74, 3.28, 7.8]], "N": [[3.84, 2.52, 6.34], [6.62, 8.28, 7.4], [1.5, 8.95, 6.01], [9.23, 8.4, 3.06], [1.61, 9.18, 3.07], [3.59, 7.99, 4.05], [7.76, 7.08, 0.79], [3.22, 2.77, 8.88], [4.79, 2.0, 3.52], [1.94, 0.73, 7.77], [10.25, 6.25, 9.91], [1.9, 7.71, 8.28]], "O": [[6.75, 2.13, 1.73], [10.06, 1.24, 5.66], [7.56, 0.91, 3.96], [10.07, 6.07, 2.26], [8.45, 9.52, 5.6], [9.91, 0.7, 2.27], [9.56, 3.16, 1.85], [6.73, 4.98, 2.26], [0.33, 6.66, 4.88], [1.1, 3.07, 6.98], [6.76, 9.2, 2.22], [9.43, 7.32, 7.43], [3.48, 9.83, 9.51], [2.76, 5.4, 4.2], [3.18, 0.34, 4.84], [9.42, 4.66, 7.75], [4.3, 9.37, 7.09], [2.57, 7.39, 0.67], [8.5, 2.84, 6.33], [4.64, 7.03, 1.96], [6.8, 5.18, 6.22], [8.35, 1.76, 9.74], [4.34, 6.72, 6.23], [2.67, 5.53, 9.42], [4.74, 4.99, 7.86], [5.82, 0.6, 9.37], [0.18, 3.89, 4.77], [2.1, 2.2, 2.75], [8.24, 4.45, 0.3], [4.19, 9.5, 1.97], [5.73, 0.71, 5.66], [0.89, 1.11, 0.09], [3.86, 3.93, 1.61], [7.47, 5.85, 8.56], [5.64, 8.62, 0.05], [8.12, 6.24, 4.16], [5.19, 5.63, 4.01], [0.16, 8.89, 0.79], [1.28, 3.76, 0.68], [8.14, 9.55, 10.18], [6.52, 2.92, 8.18], [6.22, 8.59, 4.48], [5.52, 5.52, 0.26], [7.0, 3.34, 4.23], [9.78, 9.81, 8.13], [7.61, 0.61, 7.46], [3.73, 1.51, 0.87], [4.54, 7.26, 8.69], [1.83, 5.77, 6.68]], "Si": [[0.13, 9.48, 2.41], [7.08, 1.42, 8.74], [6.54, 2.1, 3.34], [7.16, 8.63, 0.75], [3.62, 2.36, 2.3], [2.4, 9.2, 4.58], [10.13, 2.88, 5.96], [7.09, 5.55, 0.76], [9.5, 6.82, 3.7], [1.63, 6.84, 9.66], [2.48, 2.28, 7.35], [9.13, 6.06, 8.48], [3.91, 6.42, 4.7], [4.35, 1.43, 5.13]]}}, "density": {"method": "The volume that VASP's r²SCAN+rVV10 gave after the learned potential's quench.", "known_error": "It was 4% from the measured density (root mean square) in 45 oxide glasses and dense films.", "g_per_cm3": 3.13}, "thermal_conductivity": {"method": "Calculated by the harmonic theory of Allen and Feldman, in r²SCAN+rVV10 without spin, by our plane-wave PAW DFT code. That relaxed the cell's atoms again at its volume, to 0.003 eV/Å, and found its force constants by perturbation theory, at 500 eV and Γ. They were interpolated to 4×4×4 wavevectors, with the long-ranged forces of the Born charges. A mode's diffusivity sums its couplings to the others by the heat flux, and we gave that sum's delta function a Gaussian's standard deviation of 1.6 meV, which is four spacings of the lower half of the modes. The modes have Bose–Einstein statistics, and the structure is frozen at every temperature. Anharmonicity, the long free paths of sound waves, any electrons' heat and a film's interfaces are left out.", "known_error": "It usually reads low, and it failed its check on films. For about 55 bulk oxide glasses at room temperature, it gave a median 0.8 of the measured value, and 0.65 to 1.1 for eight in ten. About a quarter of those were measured as diffusivities, which we multiplied by our own heat capacities. For 19 oxide and nitride films the median was 0.8 too, but that range was 0.5 to 1.6, and it predicted the changes between one laboratory's films no better than assuming none. In–Zn and In–Ga–Zn oxides read 0.45 to 0.75, and no oxide of Hf or Zr could be checked. Other temperatures are nearly unchecked, and the cold values can be much lower still, as Si₃N₄'s was at 100 K.", "cautions": ["Some of these results are doubtful; see the notes after them."], "at_300_k_w_per_m_k": 1.4, "along_x_y_and_z_at_300_k_w_per_m_k": [1.48, 1.34, 1.39], "by_temperature_w_per_m_k": {"100 K": 0.538, "150 K": 0.85, "200 K": 1.09, "250 K": 1.27, "300 K": 1.4, "400 K": 1.58, "500 K": 1.68, "600 K": 1.74}, "notes_on_the_results": {"cautions": ["In this cell, halving or doubling the Gaussian changes the value at 100 K by 12%."]}}, "dielectric_response": {"method": "Perturbation theory in r²SCAN+rVV10 by our DFT code, on a shifted 2×2×2 mesh, with the ions' part from the harmonic modes at Γ. One soft mode can dominate that part in a cell.", "known_error": "These weren't themselves checked against measurements. In 356 oxide cells both constants were a median 2% above those of a method in VASP, whose static constant erred by about 25% against measured oxides. That one was 1.6 to 1.8 times too high for five of nine films with much La or Zr, and only 0.4 to 0.6 of the four highest measured constants, those of Nb₂O₅, SrTa₂O₆, LaLuO₃ and a bismuth borate.", "electronic_dielectric_constant": 3.02, "static_dielectric_constant": 9.15, "mean_born_charges_e": {"Al": 2.84, "N": -2.2, "O": -1.88, "Si": 3.18}}, "run_times": ["r²SCAN+rVV10 relaxation, perturbation theory with a field and Allen–Feldman sums in our DFT code (101 atoms): 354 s on 16 vCPUs (AMD EPYC)."]}